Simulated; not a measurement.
{"formula": "Hf6MnBi2", "space_group": "P-62m", "property": "altermagnetism and spin splitting", "method": {"name": "r²SCAN", "program": "dft", "known_error": "Its classing of a given order agreed with a second analysis for all 137 antiferromagnets in our tests, so it is as sure as the calculated order and structure."}, "notes": ["The values leave out spin–orbit coupling.", "The remaining notes are on the crystal's structure and ground state.", "r²SCAN can give a metal moments that are too large, or that the real one lacks, and can choose the wrong order."], "structure": {"cell": {"a": 7.775, "c": 3.743}, "sites": [["Hf", "3f", 0.3856, 0, 0], ["Hf", "3g", 0.7629, 0, 0.5], ["Mn", "1a", 0, 0, 0], ["Bi", "2d", "1/3", "2/3", 0.5]], "relaxed_in": "r²SCAN", "starting_structure": "a calculated one from the Open Quantum Materials Database"}, "values": {"is_altermagnet": false, "largest_spin_moment_within_a_sphere_μB": 2.71}, "ground_state": {"method": "r²SCAN", "program": "dft", "energy_above_hull_meV_per_atom": 36, "magnetic_order": "antiferromagnetic"}, "notes_on_the_results": {"notes": ["In the calculated order, spins are parallel out to 7.49 Å, and opposed in 2/3 of the Mn–Mn pairs at 7.78 Å and in 2/3 at 8.63 Å. The real crystal's pattern can be another.", "It isn't an altermagnet, since a translation takes one spin's atoms to the other's, which makes the two spins' bands the same at every k-point. None of the orders that were searched is one."]}}